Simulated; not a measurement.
{"formula": "NiTcF6", "space_group": "R-3", "property": "relaxed structure and formation energy", "method": {"name": "r²SCAN+U (U = 2.4 eV on Ni)", "program": "dft", "known_error": "On oxides and halides with a U in our tests, it missed measured formation enthalpies by 0.03 eV per atom and volumes by 1% on average. Its competing phases and elements may have used any of our builds. Put on one zero, their energies agreed within 0.13 meV per atom in nine of ten, but about one magnetic run in fifty ended in another state."}, "notes": ["The hull is built from a list of measured and predicted phases of these elements, in the same method. Most of those were relaxed by a learned potential and then loosely by DFT, which in a few left the potential's cell as it was.", "The energies of the metals with a U, and of O₂, F₂ and Cl₂, each have a shift that is fitted to measured formation enthalpies.", "In our tests on fluorides of Cr and Co, the method favoured the metal's higher valence by about 0.2 eV per metal atom, which bears on the energy above the hull.", "The density takes Tc's mass number as 98.", "The formation energy is relative to Ni's fitted energy, hcp Tc and F₂'s fitted energy.", "Our list of phases has no other structure of this formula, so none was compared.", "Technetium has no stable isotope, so this crystal is radioactive.", "r²SCAN+U can choose the wrong magnetic order, or give one to a crystal that really has none."], "caution": "Some of these results are doubtful; see the notes after them.", "values": {"formation_energy_eV_per_atom": -2.427, "energy_above_hull_meV_per_atom": 0, "band_gap_eV": 2.65, "gap_is_direct": false, "least_direct_gap_eV": 3.31, "density_g_per_cm3": 4.44, "volume_Å3_per_atom": 12.66, "magnetic_order": "ferrimagnetic", "kind_of_order_is_decided_in_this_method": true, "net_moment_μB_per_formula_unit": 1.0, "dimensions_of_bonding": 3, "is_polar": false, "nearest_neighbours_Å": {"Tc–F": 1.94, "Ni–F": 2.0}, "neighbours": {"Ni": "6 F at 2.00 Å [NiF₆ octahedron]", "Tc": "6 F at 1.94 Å [TcF₆ octahedron]", "F": "1 Tc at 1.94 Å and 1 Ni at 2.00 Å (Tc–F–Ni 140°)"}, "shortest_distances_of_other_pairs_Å": {"Ni–Tc": 3.71}, "lowest_mixture_of_other_formulas": [{"formula": "TcF4", "space_group": "Fdd2", "share_of_atoms": 0.625, "formation_energy_eV_per_atom": -2.393, "structure_is_from": "our own calculations"}, {"formula": "NiF2", "space_group": "P4_2/mnm", "share_of_atoms": 0.375, "formation_energy_eV_per_atom": -2.309, "structure_is_from": "the Materials Project"}], "energy_above_that_mixture_meV_per_atom": -65}, "structure": {"cell": {"a": 5.055, "c": 13.726}, "sites": [["Ni", "3a", 0, 0, 0], ["Tc", "3b", 0, 0, 0.5], ["F", "18f", 0.0054, 0.3708, 0.2488]], "relaxed_in": "r²SCAN+U (U = 2.4 eV on Ni)", "before_relaxation": {"source": "a calculated one from the Open Quantum Materials Database", "space_group": "R-3", "cell": {"a": 4.727, "c": 13.382}, "sites": [["Ni", "3a", 0, 0, 0], ["Tc", "3b", 0, 0, 0.5], ["F", "18f", 0.0015, 0.3246, 0.2498]]}}, "notes_on_the_results": {"notes": ["DFT reaches this structure both by itself and after a learned potential has taken the relaxation's first steps. No distortion of lower symmetry was looked for, except any that an order of spins or orbitals brings, so the crystal may be unstable against one.", "Through its 6 F, Ni shares corners with 6 Tc. Through its 6 F, Tc shares corners with 6 Ni.", "The relaxed crystal is itself among the listed phases, one from Alexandria.", "Occupations of the d shells' natural orbitals, out of 1 for each spin, with U = 2.4 eV on Ni: Ni, majority 1.00 × 3, 0.99 × 2 and minority 1.00 × 3, 0.10 × 2.", "The band gap runs from the top of the valence bands at the zone-boundary point k = (0, 0.5, 1) in the majority spin to the bottom of the conduction bands at the zone-boundary point k = (0, 0.5, 1) in the other. The least direct gap within one spin lies at the zone-boundary point k = (0, 0.5, 1). Here k is in the reciprocal axes of the conventional cell.", "The crystal has moments on Tc, which has no U, and in our tests on such compounds the gap in r²SCAN+U was typically a third of HSE06's."]}, "run_times": {"relaxation_and_ground_state": ["The learned potential PET-OMat, first guess at the structure, which DFT may not use (8 atoms): 9 s on 4 vCPUs (Intel Xeon).", "r²SCAN+U single point, 11 runs: from 4 s (8 atoms, 4×4×4 k-mesh, light settings) to 31 s (8 atoms, 432 k-points, spin-polarised) on 4 vCPUs (Intel Xeon), summing to 3.1 min.", "r²SCAN+U single point, 2 runs (32 atoms, 16 k-points, spin-polarised, light settings): 11 to 13 s each on 16 vCPUs (Intel Xeon).", "r²SCAN+U relaxation, 3 runs (8 atoms, spin-polarised): from 11 s (4×4×4 k-mesh, 2 steps) to 23 s (98 k-points, 6 steps) on 4 vCPUs (Intel Xeon), summing to 53 s.", "r²SCAN+U single point with band energies (8 atoms, 432 k-points, bands at 91 k-points, spin-polarised): 11 s on 16 vCPUs (Intel Xeon).", "r²SCAN+U single point with band energies (8 atoms, 432 k-points, bands at 7 k-points, spin-polarised): 28 s on 4 vCPUs (Intel Xeon).", "Together these used 28 vCPU-minutes."]}}